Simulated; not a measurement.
{"formula": "ThOs4As12", "space_group": "Im-3", "property": "phonon spectrum", "method": {"name": "harmonic phonons by finite displacements in r²SCAN", "program": "The DFT code for the forces and phonopy 4.13 for the interpolation, with our own scripts for the force constants and sums", "known_error": "In our tests of r²SCAN on insulators without moments, the highest optical frequency at Γ, without any longitudinal shift, was typically 1.3% from the measured one (91 crystals) and the entropy at 298 K 1.2% (62), with nine in ten within about 6 and 4%, but one soft polar mode was 30% too low."}, "notes": ["The force constants are from frozen waves at 3 distinct wavevectors, on a superlattice that is at least 14 Å across.", "The LO–TO splitting is from Born charges and ε∞ found by perturbation theory with r²SCAN.", "The sums over the modes are given whether or not the crystal survives to each temperature, and leave out anharmonicity and thermal expansion.", "An instability between the calculated wavevectors could be missed, as could a weak one to a uniform strain.", "The Debye temperature is that of a Debye spectrum with the same mean frequency, and can lie far from the usual one, which rests on the sound waves.", "The dispersion's lines are in the reciprocal axes of the conventional cell, and run from Γ up to the wave that doubles the primitive cell. A point with * is interpolated, which is least sure for the lowest branches, and can make a real mode imaginary. At ζ = 0 the longitudinal modes have their shift for that direction.", "The vibrations are calculated without spin–orbit coupling, which can shift them with such heavy atoms."], "structure": {"cell": {"a": 8.56}, "sites": [["Th", "2a", 0, 0, 0], ["Os", "8c", 0.25, 0.25, 0.25], ["As", "24g", 0, 0.1487, 0.347]], "relaxed_in": "r²SCAN", "starting_structure": "a calculated one from the Materials Project"}, "values": {"has_imaginary_modes": false, "highest_frequency_cm-1": 314, "optical_frequencies_at_gamma_cm-1": [42, 42, 42, 114, 133, 133, 133, 143, 143, 144, 144, 144, 148, 148, 148, 172, 172, 172, 179, 179, 179, 187, 187, 192, 192, 192, 219, 228, 228, 228, 241, 241, 241, 243, 245, 245, 245, 247, 247, 250, 250, 250, 250, 267, 267, 283, 283, 283], "frequencies_at_zone_boundary_cm-1": {"N": [37, 51, 61, 84, 86, 90, 95, 114, 118, 125, 132, 132, 133, 143, 148, 151, 156, 157, 159, 161, 169, 178, 178, 181, 194, 195, 199, 202, 206, 209, 219, 219, 221, 234, 234, 238, 241, 242, 244, 248, 251, 253, 254, 255, 257, 259, 262, 272, 275, 291, 294], "H": [46, 46, 46, 88, 88, 88, 104, 104, 104, 140, 140, 140, 150, 150, 150, 151, 151, 151, 161, 161, 163, 174, 174, 174, 203, 203, 203, 206, 206, 206, 208, 208, 221, 233, 233, 233, 246, 246, 246, 251, 251, 256, 257, 257, 258, 258, 258, 263, 263, 263, 314]}, "dispersion_cm-1": {"(ζ, 0, 0)": {"ζ = 0": [0, 0, 0, 42, 42, 59, 114, 133, 133, 133, 143, 143, 144, 144, 144, 148, 148, 150, 172, 172, 173, 179, 179, 179, 187, 187, 192, 192, 204, 219, 228, 228, 234, 241, 241, 241, 243, 245, 245, 246, 247, 247, 250, 250, 250, 265, 267, 267, 283, 283, 283], "ζ = 1/2*": [35, 42, 61, 62, 65, 100, 105, 112, 119, 121, 134, 138, 139, 143, 148, 151, 156, 158, 160, 165, 172, 172, 177, 181, 195, 195, 198, 201, 202, 212, 219, 220, 222, 236, 238, 238, 242, 243, 245, 250, 250, 251, 252, 253, 256, 261, 264, 265, 274, 279, 302], "ζ = 1": [46, 46, 46, 88, 88, 88, 104, 104, 104, 140, 140, 140, 150, 150, 150, 151, 151, 151, 161, 161, 163, 174, 174, 174, 203, 203, 203, 206, 206, 206, 208, 208, 221, 233, 233, 233, 246, 246, 246, 251, 251, 256, 257, 257, 258, 258, 258, 263, 263, 263, 314]}, "(ζ, ζ, 0)": {"ζ = 0": [0, 0, 0, 42, 42, 59, 114, 133, 133, 133, 143, 143, 144, 144, 144, 148, 148, 150, 172, 172, 173, 179, 179, 179, 187, 187, 192, 192, 204, 219, 228, 228, 234, 241, 241, 241, 243, 245, 245, 246, 247, 247, 250, 250, 250, 265, 267, 267, 283, 283, 283], "ζ = 1/4*": [34, 41, 50, 54, 56, 78, 106, 123, 124, 130, 132, 135, 141, 144, 147, 151, 153, 155, 164, 167, 171, 180, 180, 183, 188, 192, 195, 196, 203, 214, 224, 224, 227, 238, 239, 241, 242, 242, 243, 247, 248, 251, 251, 252, 254, 264, 264, 266, 281, 288, 289], "ζ = 1/2": [37, 51, 61, 84, 86, 90, 95, 114, 118, 125, 132, 132, 133, 143, 148, 151, 156, 157, 159, 161, 169, 178, 178, 181, 194, 195, 199, 202, 206, 209, 219, 219, 221, 234, 234, 238, 241, 242, 244, 248, 251, 253, 254, 255, 257, 259, 262, 272, 275, 291, 294]}, "(ζ, ζ, ζ)": {"ζ = 0": [0, 0, 0, 42, 42, 59, 114, 133, 133, 133, 143, 143, 144, 144, 144, 148, 148, 150, 172, 172, 173, 179, 179, 179, 187, 187, 192, 192, 204, 219, 228, 228, 234, 241, 241, 241, 243, 245, 245, 246, 247, 247, 250, 250, 250, 265, 267, 267, 283, 283, 283], "ζ = 1/2*": [53, 53, 53, 97, 97, 101, 101, 101, 114, 114, 114, 135, 145, 145, 145, 155, 155, 155, 166, 166, 166, 172, 173, 173, 199, 199, 199, 205, 205, 205, 219, 219, 219, 233, 233, 236, 240, 240, 240, 250, 250, 250, 256, 256, 256, 261, 261, 285, 285, 285, 285], "ζ = 1": [46, 46, 46, 88, 88, 88, 104, 104, 104, 140, 140, 140, 150, 150, 150, 151, 151, 151, 161, 161, 163, 174, 174, 174, 203, 203, 203, 206, 206, 206, 208, 208, 221, 233, 233, 233, 246, 246, 246, 251, 251, 256, 257, 257, 258, 258, 258, 263, 263, 263, 314]}}, "density_of_states": {"bin_width_cm-1": 20, "percent_of_modes": [0, 1, 5, 2, 4, 5, 7, 12, 10, 7, 9, 8, 19, 7, 3, 1]}, "mean_frequency_cm-1": 186, "mean_frequency_by_element_cm-1": {"Th": 57, "Os": 161, "As": 205}, "debye_temperature_of_the_mean_frequency_K": 357, "widest_gap_cm-1": 0, "zero_point_energy_meV_per_atom": 34.6, "vibrational_free_energy_meV_per_atom": {"50 K": 34, "100 K": 31, "200 K": 15, "298 K": -12, "600 K": -138, "1000 K": -363}, "vibrational_entropy_J_per_K_mol_atoms": {"50 K": 2.6, "100 K": 9.3, "200 K": 21.9, "298 K": 30.8, "600 K": 47.5, "1000 K": 60.1}, "isochoric_heat_capacity_J_per_K_mol_atoms": {"50 K": 5.4, "100 K": 14.2, "200 K": 21.3, "298 K": 23.2, "600 K": 24.5, "1000 K": 24.8}, "isochoric_specific_heat_at_298_K_J_per_g_K": 0.208, "mean_on_site_force_constant_N_per_m": {"Th": 60, "Os": 325, "As": 200}, "rms_displacement_along_one_axis_at_298_K_Å": {"Th": 0.115, "Os": 0.05, "As": 0.061}, "rms_displacement_along_one_axis_at_0_K_Å": {"Th": 0.038, "Os": 0.025, "As": 0.035}}, "ground_state": {"method": "r²SCAN", "program": "dft", "energy_above_hull_meV_per_atom": 0, "magnetic_order": "none"}, "notes_on_the_results": {"notes": ["The optical frequencies at Γ are without the shift of the longitudinal modes, which takes none above the highest.", "The zone's boundary is listed only where a wave doubles the cell. The softest mode there has 90% of its kinetic energy on Th, and moves the atoms mostly across the wavevector. Th moves furthest.", "The spectrum has no gap wider than 6 cm⁻¹.", "The remaining notes are on the crystal's structure and ground state.", "At its size, the gap in r²SCAN is typically 20 to 40% too narrow, by our tests, and can be under half the real one."]}, "run_times": {"this_property": ["r²SCAN single point (17 atoms, 6×6×6 k-mesh): 29 s on 4 vCPUs (AMD EPYC).", "r²SCAN single point, 24 runs: from 37 s (17 atoms, 6×6×6 k-mesh) to 2.0 min (34 atoms, 108 k-points) on 16 vCPUs (AMD EPYC), summing to 35 min.", "r²SCAN DFPT permittivity and Born charges with their ground state (17 atoms, 5×5×5 k-mesh, further k-points of its own for the field's response): 41 s on 16 vCPUs (AMD EPYC).", "phonopy, phonon spectrum and thermal properties from given force constants (17 atoms): 2 s on 4 vCPUs (AMD EPYC).", "phonopy, phonon density of states from given force constants (17 atoms): 2 s on 4 vCPUs (AMD EPYC).", "phonopy, phonon dispersion from given force constants (17 atoms): 2 s on 4 vCPUs (AMD EPYC).", "Together these used 9.5 vCPU-hours."]}}